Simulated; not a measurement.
{"formula": "Mg2RhGe", "space_group": "R3m", "property": "plasma frequency and Fermi velocity", "method": {"name": "r²SCAN", "program": "The DFT code and BoltzTraP2 26.3.1", "known_error": "In our tests on 28 metals, its plasma frequencies missed the measured ones by 13% in the median and were mostly too high, most of all in the magnets Fe and FeSn, at 1.7 and 2.6 times the measured."}, "notes": ["BoltzTraP2 interpolated the bands from 280 irreducible k-points. The sums over the Fermi surface are at 300 K, without spin–orbit coupling. The plasma frequency is Drude's, unscreened. All electrons are taken to have one mean free path λ, which isn't calculated. Correlations that make electrons heavier are left out."], "caution": "The crystal's structure or ground state is in some doubt; see the notes after the results.", "values": {"plasma_frequency_eV": 4.91, "rms_fermi_velocity_1e5_m_per_s": 7.82, "resistivity_times_mean_free_path_1e-16_ohm_m2": 17.7, "lowest_plasma_frequency_eV": 1.29, "highest_plasma_frequency_eV": 5.95, "resistivity_times_mean_free_path_along_best_axis_1e-16_ohm_m2": 12.2, "resistivity_times_mean_free_path_along_worst_axis_1e-16_ohm_m2": 207}, "structure": {"cell": {"a": 4.271, "c": 13.457}, "sites": [["Mg", "3a", 0, 0, 0], ["Mg", "3a", 0, 0, 0.2148], ["Rh", "3a", 0, 0, 0.4236], ["Ge", "3a", 0, 0, 0.7752]], "relaxed_in": "r²SCAN", "starting_structure": "a calculated one from the Alexandria database"}, "ground_state": {"method": "r²SCAN", "program": "dft", "energy_above_hull_meV_per_atom": 84, "magnetic_order": "none"}, "notes_on_the_results": {"notes": ["The plasma frequency is 5.95 eV in the ab plane and 1.29 along c, with a root mean square of 4.91. On their own k-mesh, these sums have 0.27 states per eV and atom at the Fermi level.", "The resistivity times λ is 12.2 × 10⁻¹⁶ Ω m² in the ab plane and 207 along c, with a harmonic mean of 17.7.", "The remaining notes are on the crystal's structure and ground state.", "The crystal lies 84 meV per atom above another structure of this formula, one from OQMD in space group P6_3/mmc."]}, "run_times": {"this_property": ["r²SCAN single point with band energies, 3 runs (4 atoms, 675 k-points): from 14 s (bands at 280 k-points) to 31 s (bands at 320 k-points) on 4 vCPUs (Intel Xeon), summing to 69 s.", "BoltzTraP2, band interpolation and Boltzmann transport, 2 runs (4 atoms, 3 bands): 5 s (280 irreducible k-points) and 6 s (146 irreducible k-points) on 4 vCPUs (AMD EPYC).", "Together these used 5.3 vCPU-minutes."]}}